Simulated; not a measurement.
{"formula": "CdGeAs2", "space_group": "I-42d", "property": "Seebeck coefficient against doping and temperature", "of": {"carriers": "holes"}, "method": {"name": "Boltzmann equation at a constant relaxation time, on r²SCAN's bands with spin–orbit coupling and without rVV10", "program": "The DFT code and BoltzTraP2 26.3.1", "known_error": "In our tests on six undoped semimetals at 300 K, it had the wrong sign in four, and missed the measured coefficients by 9 to 177 μV/K. In our tests on 18 doped crystals with gaps under 1 eV in r²SCAN, it missed 76 measured coefficients by 24 μV/K in the median, and nine in ten by under 100."}, "notes": ["BoltzTraP2 interpolated the bands from 134 k-points that symmetry leaves distinct, and misses further points near the edges by about 2 meV.", "The undoped values hang on the gap, and the coefficient above all on the assumption that electrons and holes have the same relaxation time. At 300 K they hold only for a perfect crystal, since a real one's defects can outnumber so few carriers.", "Each mass is that of one parabolic band with as many holes and the same conductivity or Seebeck coefficient. Those are of the holes alone, and count the undoped crystal's own among them.", "The values without an axis are for grains of all orientations side by side.", "While one sign of carrier conducts, the coefficient depends on how the relaxation time changes with energy, and not on its length. The second set of values has scattering in proportion to the density of states, which in doped crystals missed measurements by more, nearly always falling short, and sometimes had the wrong sign.", "Doping only moves the Fermi level in the static crystal's bands, which is crude at 10²¹ per cm³. Phonon drag and polarons are left out, and whether the crystal can be so doped or so heated isn't calculated."], "caution": "Some of these results are doubtful; see the notes after them.", "structure": {"cell": {"a": 5.956, "c": 11.243}, "sites": [["Cd", "4a", 0, 0, 0], ["Ge", "4b", 0, 0, 0.5], ["As", "8d", 0.2784, 0.25, 0.125]], "relaxed_in": "r²SCAN+rVV10", "starting_structure": "a calculated one from the Materials Project"}, "values": {"net_doping_per_cm3": [1e+18, 1e+19, 1e+20, 1e+21], "seebeck_coefficient_microvolt_per_K": {"300 K": [300, 163, 89, 39], "600 K": [17, 280, 165, 75], "900 K": [-60, 194, 226, 106]}, "seebeck_coefficient_with_scattering_by_density_of_states_microvolt_per_K": {"300 K": [52, 38, 18, 3], "600 K": [-152, -138, 22, 8], "900 K": [-84, -146, -74, 11]}, "seebeck_coefficient_by_axis_microvolt_per_K": {"a": {"300 K": [359, 206, 91, 38], "600 K": [25, 305, 168, 75], "900 K": [-58, 210, 229, 106]}, "c": {"300 K": [264, 122, 84, 39], "600 K": [7, 245, 160, 75], "900 K": [-64, 168, 220, 105]}}, "conductivity_over_relaxation_time_1e18_per_ohm_m_s": {"300 K": [0.15, 1.1, 7.0, 47], "600 K": [0.3, 0.85, 6.5, 45], "900 K": [1.0, 0.98, 5.8, 42]}, "conductivity_over_relaxation_time_by_axis_1e18_per_ohm_m_s": {"a": {"300 K": [0.086, 0.83, 7.1, 44], "600 K": [0.25, 0.74, 6.4, 43], "900 K": [0.88, 0.89, 5.6, 40]}, "c": {"300 K": [0.28, 1.7, 6.9, 51], "600 K": [0.4, 1.1, 6.8, 49], "900 K": [1.2, 1.2, 6.2, 45]}}, "undoped_seebeck_coefficient_microvolt_per_K": {"300 K": -172, "600 K": -110, "900 K": -85}, "undoped_seebeck_coefficient_with_scattering_by_density_of_states_microvolt_per_K": {"300 K": -223, "600 K": -109, "900 K": -74}, "undoped_seebeck_coefficient_by_axis_microvolt_per_K": {"a": {"300 K": -202, "600 K": -112, "900 K": -85}, "c": {"300 K": -140, "600 K": -107, "900 K": -85}}, "undoped_conductivity_over_relaxation_time_1e18_per_ohm_m_s": {"300 K": 0.044, "600 K": 0.41, "900 K": 1.1}, "undoped_conductivity_over_relaxation_time_by_axis_1e18_per_ohm_m_s": {"a": {"300 K": 0.034, "600 K": 0.34, "900 K": 0.97}, "c": {"300 K": 0.063, "600 K": 0.54, "900 K": 1.4}}, "undoped_carriers_of_each_sign_per_cm3": {"300 K": 3.7e+16, "600 K": 5.5e+17, "900 K": 2.1e+18}, "fermi_level_below_the_valence_band_top_eV": {"300 K": [-0.02, 0.05, 0.17, 0.41], "600 K": [-0.13, -0.01, 0.14, 0.39], "900 K": [-0.21, -0.11, 0.08, 0.37]}, "conductivity_mass_in_electron_masses": {"300 K": [0.19, 0.25, 0.4, 0.6], "600 K": [0.32, 0.34, 0.43, 0.63], "900 K": [0.43, 0.44, 0.49, 0.68]}, "seebeck_mass_in_electron_masses": {"300 K": [0.24, 0.32, 0.68, 1.3], "600 K": [0.48, 0.52, 0.76, 1.3], "900 K": [0.73, 0.75, 0.88, 1.3]}, "highest_power_factor_over_relaxation_time_1e10_W_per_m_K2_s": {"300 K": 6.9, "600 K": 25, "900 K": 47}, "doping_at_that_power_factor_per_cm3": {"300 K": 1e+21, "600 K": 1e+21, "900 K": 9e+20}, "seebeck_coefficient_at_that_power_factor_microvolt_per_K": {"300 K": 39, "600 K": 75, "900 K": 113}, "with_a_coefficient_of_at_least_100_microvolt_per_K": {"highest_power_factor_over_relaxation_time_1e10_W_per_m_K2_s": {"300 K": 5.0, "600 K": 24}, "doping_at_that_power_factor_per_cm3": {"300 K": 7e+19, "600 K": 4e+20}, "seebeck_coefficient_at_that_power_factor_microvolt_per_K": {"300 K": 100, "600 K": 101}}, "gap_of_these_bands_eV": 0.13}, "ground_state": {"method": "r²SCAN+rVV10", "program": "dft", "energy_above_hull_meV_per_atom": 0, "magnetic_order": "none"}, "notes_on_the_results": {"notes": ["The undoped crystal's own electrons and holes change the coefficient by 10 μV/K or more up to 10¹⁹ per cm³ at 600 K and up to 10¹⁹ at 900 K, and the second set's often at heavier doping and lower temperature too. Those values, of which some even have their sign reversed, hang on the gap, and on giving electrons and holes the same relaxation time. r²SCAN usually makes a gap too narrow. HSE06 gives these bands a gap of 0.52 eV.", "The bands have a gap of 0.13 eV, against a gap of 0.18 eV without spin–orbit coupling. A narrow gap or an overlap can change much with the method, and these results with it.", "Within 0.3 eV of their top, the valence bands have maxima at Γ (one valley) and at Γ (one valley, 0.18 eV lower).", "The highest power factor is sought among the dopings of 10¹⁷ to 10²¹ per cm³ that give the coefficient the carriers' own sign, and leave the Fermi level within 0.5 eV of the gap. At 300 and 600 K it is still rising at one of those limits. At 300 and 600 K its coefficient is under 100 μV/K in size, so the carriers' own conduction of heat would leave a poor thermoelectric.", "The remaining notes are on the crystal's structure and ground state.", "In r²SCAN+rVV10, a gap as narrow as this crystal's is often half the real one, or less."]}, "run_times": {"this_property": ["r²SCAN single point, 2 runs (8 atoms): 9 s (75 k-points) and 12 s (200 k-points) on 4 vCPUs (AMD EPYC).", "r²SCAN single point with band energies, 3 runs (8 atoms, 147 k-points): from 10 s (bands at 3 k-points) to 40 s (bands at 70 k-points) on 4 vCPUs, summing to 61 s.", "r²SCAN+SOC single point with band energies, 4 runs (8 atoms, 5×5×5 k-mesh): from 19 s (bands at 16 k-points) to 70 s (bands at 51 k-points) on 16 vCPUs, summing to 2.7 min.", "BoltzTraP2, band interpolation and Boltzmann transport (8 atoms, 10 bands, 134 irreducible k-points): 8 s on 4 vCPUs (AMD EPYC).", "BoltzTraP2, band interpolation and search for valleys (8 atoms, 10 bands, 134 irreducible k-points): 7 s on 4 vCPUs (AMD EPYC).", "Together these used 50 vCPU-minutes."]}}